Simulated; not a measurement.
{"property": "XPS core-level shifts at a defect", "host": "monoclinic HfO₂", "formula": "HfO2", "space_group": "P2_1/c", "defect": "Ba on a site of Hf next to S on a site of O", "symbol": "Ba_Hf–S_O(0)", "charge": 0, "series": ["Core-level shifts of Ba in monoclinic HfO₂", "Core-level shifts of S in monoclinic HfO₂", "Core-level shifts of the host's atoms around a guest on a site of Hf next to S on a site of O in monoclinic HfO₂"], "method": "Every value is calculated by DFT, and not measured, in the plane-wave PAW program VASP 6.6.1. The cell has 144 sites, on a lattice from r²SCAN in our DFT code, with one mean-value k-point, a cutoff of 410 eV and the PAW files Ba_sv, Hf_sv_GW, O and S_GW. The start is the lowest state of this charge in an earlier search of many sites, shapes and spins, in r²SCAN and HSE06. Its relaxation is in the meta-GGA r²SCAN, as a closed shell. That state's bonds, charges and core levels are used to choose at most three atoms, within 5.5 Å of the defect. On that structure, r²SCAN, the screened hybrid HSE06 and the GGA PBEsol give each one's binding energy as the difference of two total energies (ΔSCF), without and with a whole core hole. Its electron leaves the cell, the valence electrons relax, and the atoms and the other core electrons are held. The hole has no spin, and there is no spin–orbit coupling. Such an energy holds a constant of the PAW file, so only its shift is given, from a reference in the same supercell. Our own code aligns each cell with the perfect one by its far atoms' core levels, and takes out the potential of a charged defect's images, as Kumagai and Oba's point charges (Phys. Rev. B 89, 195205) in the crystal's calculated static permittivity. Bader charges are from critic2, with the smooth valence density summed in the whole density's basins, so they can differ from all-electron ones. The warm-ups start from neutral atoms' density, which in a charged cell draws a harmless warning from VASP's mixer (BRMIX).", "definitions": "A positive shift is to a higher binding energy. It's that between two peaks of one sample, with one Fermi level, in the limit of few defects. A defect that moves the Fermi level also moves all the peaks together, which isn't counted. A charged defect's own potential is counted, with no screening by free carriers or by a nearby defect of the other sign. The initial-state part is from the Kohn–Sham core level in the ground state, and the screening part is the rest, which is negative where the electrons screen the hole better than at the reference. The final state is the one that an SCF with a closed shell reached, and there are no satellites, widths or intensities. Few atoms lie beside a dilute defect, so a shift doesn't show that its peak could be seen. A small v is a vacancy.", "lab_check": "This method missed its lab check, whose mark was a mean miss of 25%. On 36 shifts of a host's atom with one or two known bonds changed, r²SCAN's mean miss was 0.63 eV, or 56% of the measured shifts' mean size (59% in HSE06 and 52% in PBEsol). Of the 34 that were measured at 0.3 eV or more, it gave 33 the right sign and 1 almost no shift, but it gave the smaller shift of Si–H in silicon the wrong sign. All are lines of O, C, Si, Ge or As, so no metal's line was checked, and none was measured at a lone defect in a bulk crystal. They are of the same bond at a surface, at an interface or in a film, where its strain, screening and charge differ. Our shift was too large in 13 of the 14 where our defect was charged (mostly O–H), and too small in 15 of the 22 where it was neutral. On 6 shifts between two forms of a guest, mostly in heavily doped or implanted samples, r²SCAN's mean miss was 2.55 eV (89%), with every sign right. Most of that miss is from two shifts in SiO₂ between forms of opposite charge, which it made about 2.5 times too large.", "known_error": "In our tests in r²SCAN, a cell about twice as large moved 35 shifts at 16 charged defects by a mean 0.02 eV (1.5% of their mean size) and at most 0.08, and 12 shifts at 6 neutral ones by a mean 0.04 eV (6%) and at most 0.15, at a deep defect in silicon. A cutoff of 600 eV with harder PAW files for the light elements moved 20 shifts by a mean 0.01 eV (0.7%). Like atoms' core levels in the perfect cells differ by up to 0.04 eV, and mostly by under 0.01, so a shift of under 0.1 eV means little. Searching 61 defects again, with three times the random moves, found a lower state at 7 of their 183 stable charges (4%).", "notes": ["In our tests on a few gas molecules, the frozen core of this PAW file for S made S 2p shifts about 6% larger than all-electron ΔSCF's in PySCF."], "lines": [{"line": "Ba 3d", "atom": "Ba1", "which": "the defect's own Ba", "neighbours_in_r²SCAN": "6 O at 2.34 to 2.64 Å and 1 S at 2.74 Å", "Bader_charge_in_r²SCAN_e": 1.54, "against": "the line of Ba_Hf(-2) in the same crystal", "shift_eV": {"r²SCAN": 1.05, "HSE06": 1.09, "PBEsol": 0.99}, "agreement_between_methods": "The three methods agree on the sign. They span 0.10 eV, or 10% of their mean size.", "parts_in_r²SCAN_eV": {"initial_state": 1.21, "screening": -0.16}, "alignment_and_images_included_in_r²SCAN_eV": 0.46, "reference_sites_in_r²SCAN": [{"neighbours": "7 O at 2.36 to 2.61 Å", "Bader_charge_e": 1.56}]}, {"line": "S 2p", "atom": "S2", "which": "the defect's own S", "neighbours_in_r²SCAN": "1 O at 1.68 Å, 5 Hf at 2.42 to 3.24 Å and 1 Ba at 2.74 Å", "Bader_charge_in_r²SCAN_e": -0.1, "against": "the line of S_O(0) in the same crystal", "shift_eV": {"r²SCAN": 2.8, "HSE06": 2.91, "PBEsol": 2.63}, "agreement_between_methods": "The three methods agree on the sign. They span 0.28 eV, or 10% of their mean size.", "parts_in_r²SCAN_eV": {"initial_state": 2.74, "screening": 0.06}, "alignment_and_images_included_in_r²SCAN_eV": 0.0, "reference_sites_in_r²SCAN": [{"neighbours": "5 Hf at 2.37 to 3.18 Å and 8 O at 2.68 to 3.00 Å", "Bader_charge_e": -1.11}]}, {"line": "O 1s", "atom": "O11", "which": "the O whose bonds the defect changes most, or one of several such, which is on or near a site of its own, 2.6 Å from the nearest part of the defect", "neighbours_in_r²SCAN": "2 Hf at 1.99 to 2.02 Å and 1 Ba at 2.62 Å", "Bader_charge_in_r²SCAN_e": -1.28, "against": "the line of O on the same kind of site in the perfect crystal", "shift_eV": {"r²SCAN": -0.77, "HSE06": -0.8, "PBEsol": -0.72}, "shift_from_the_mean_line_of_all_its_sites_eV": {"r²SCAN": -1.01, "HSE06": -1.05, "PBEsol": -0.95}, "agreement_between_methods": "The three methods agree on the sign. They span 0.08 eV, or 10% of their mean size.", "parts_in_r²SCAN_eV": {"initial_state": -0.58, "screening": -0.19}, "alignment_and_images_included_in_r²SCAN_eV": 0.08, "reference_sites_in_r²SCAN": [{"share": 0.5, "neighbours": "4 Hf at 2.14 to 2.25 Å", "Bader_charge_e": -1.35, "shift_from_the_mean_eV": 0.24}, {"is_this_atom's": true, "share": 0.5, "neighbours": "3 Hf at 2.04 to 2.14 Å", "Bader_charge_e": -1.29, "shift_from_the_mean_eV": -0.24}]}], "structure_in_r²SCAN": {"shape": "One Ba lies on a 7-fold site of Hf, with 6 O at 2.34 to 2.64 Å and 1 S at 2.74 Å. One S lies between the sites, with 1 O at 1.68 Å, 4 Hf at 2.42 to 3.10 Å and 1 Ba at 2.74 Å. A 3-fold site of O is empty, 2.06 Å from the Ba and 1.29 Å from the S. Those two atoms are 2.74 Å apart. The empty site of O is of kind 2 of 2, which has 3 Hf at 2.04 to 2.14 Å in the perfect crystal.", "largest_force_eV_per_Å": 0.04, "triplet_above_the_closed_shell_at_this_structure_and_k_point_eV": 3.13, "nearest_and_most_shifted_atoms": {"columns": "atom, x, y and z (Å from the defect's middle), Bader charge (e), and initial-state shift (eV; Ba 3d, Hf 4f, O 1s and S 2p) from its own site in the perfect crystal, or for one of the defect's own atoms from its reference", "rows": ["Ba1 -0.631 -1.420 0.086 +1.54 +1.21", "S2 0.215 1.163 0.406 -0.10 +2.74", "O3 0.818 2.730 0.412 -1.23 +2.37", "Hf4 -0.371 1.007 -2.476 +2.59 +0.31", "O5 1.517 -2.233 0.538 -1.30 -0.51", "Hf6 2.535 1.296 -0.263 +2.52 +0.31", "O7 -1.630 -2.951 -1.433 -1.33 -0.35", "O8 -2.023 -2.966 1.475 -1.33 -0.33", "O9 1.472 1.920 -2.039 -1.31 +0.24", "O10 -1.948 -0.052 -1.607 -1.35 -0.27", "O11 0.001 -0.744 2.533 -1.28 -0.58", "O12 -2.486 -0.018 1.326 -1.34 -0.55", "O13 0.810 -0.601 -2.961 -1.32 +0.21", "O14 -1.850 2.487 1.416 -1.34 -0.17", "O15 -1.436 2.569 -1.256 -1.35 +0.05", "Hf16 -1.174 0.873 2.831 +2.62 -0.12", "O17 3.244 -0.235 -1.411 -1.34 +0.47", "O18 3.260 2.415 1.379 -1.35 +0.42", "O19 3.846 2.512 -1.241 -1.33 +0.40", "O20 3.575 -2.883 1.461 -1.33 -0.52"]}, "references": {"Ba_Hf(-2)": "One Ba lies on a 7-fold site of Hf, with 7 O at 2.36 to 2.61 Å.", "S_O(0)": "One S lies 0.70 Å from a 3-fold site of O, with 4 Hf at 2.37 to 3.05 Å and 8 O at 2.68 to 3.00 Å. The site of O that holds S is of kind 2 of 2, which has 3 Hf at 2.04 to 2.14 Å in the perfect crystal."}, "primitive_cell_Å": ["5.1136 0.0000 -0.0068", "0.0000 5.1816 0.0000", "-0.8647 0.0000 5.2237"], "supercell_matrix": [[-1, 2, -1], [1, 2, 1], [2, -1, -1]], "nearest_image_Å": 12.4}, "run_times": ["r²SCAN relaxation in VASP, with core levels and a triplet's single point, 3 runs (144 atoms): 564 to 2,510 s each on 16 vCPUs (AMD EPYC, Intel Xeon).", "r²SCAN relaxation of the perfect cell in VASP, with core levels and Bader charges (144 atoms): 341 s on 16 vCPUs (AMD EPYC).", "r²SCAN single point in VASP, and its Bader charges in critic2, 4 runs (144 atoms): 228 to 348 s each on 16 vCPUs (AMD EPYC, Intel Xeon).", "r²SCAN single points without a core hole and with each, in VASP, from a semilocal warm-up, 4 runs (144 atoms): 305 to 891 s each on 16 vCPUs (AMD EPYC, Intel Xeon).", "HSE06 single point without a core hole, in VASP, from a semilocal warm-up, 4 runs (144 atoms): 1,096 to 2,095 s each on 16 vCPUs (AMD EPYC, Intel Xeon).", "HSE06 single point with a core hole, in VASP, from a semilocal warm-up, 7 runs (144 atoms): 1,085 to 2,184 s each on 16 vCPUs (AMD EPYC, Intel Xeon).", "PBEsol single points without a core hole and with each, in VASP, from a semilocal warm-up, 4 runs (144 atoms): 185 to 770 s each on 16 vCPUs (AMD EPYC, Intel Xeon).", "PBEsol single point without a core hole, in VASP, from a semilocal warm-up (144 atoms): 222 s on 16 vCPUs (AMD EPYC)."]}